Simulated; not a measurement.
{"material": "amorphous Al₄₃Y₃₈Hf₁₉ oxide", "nominal_atomic_percent": {"Al": 16.57, "Hf": 7.32, "O": 61.46, "Y": 14.64}, "how_its_cells_were_made": "The learned potential PET-MAD-S 1.6 cooled 6 melts of about 100 atoms (starting temperature 3300 to 4300 K) at 73 to 96 K/ps, with its pressure corrected to DFT's, to 45% of their starting temperature, and then to 300 K in a few ps. VASP, in r²SCAN+rVV10 without spin, then relaxed each glass's atoms and volume at 0 K. Springs kept the hot anions from pairing. So fast a quench leaves more disorder than a real glass has, and the composition may really crystallise or unmix.", "cell": "Number 3 of 6. One cell's values scatter about the glass's.", "atoms_in_the_cell": {"Al": 17, "Hf": 7, "O": 62, "Y": 15}, "structure": {"method": "A learned potential's quench, last relaxed in r²SCAN+rVV10 by our DFT code.", "cubic_cell_side_angstrom": 10.858, "positions_angstrom": {"Al": [[10.65, 8.29, 1.06], [2.25, 2.97, 1.75], [7.05, 3.36, 4.14], [3.61, 3.02, 7.5], [0.33, 6.3, 10.08], [7.9, 7.1, 0.76], [6.28, 6.52, 3.48], [8.11, 1.49, 9.24], [0.68, 5.2, 2.16], [5.61, 3.91, 1.31], [8.55, 4.56, 9.74], [1.45, 1.0, 9.71], [5.91, 3.65, 9.08], [8.91, 5.17, 2.26], [5.05, 6.59, 0.35], [9.8, 5.68, 5.09], [0.35, 7.55, 3.76]], "Hf": [[3.67, 6.13, 7.95], [2.86, 4.25, 10.23], [3.09, 7.98, 2.56], [6.66, 5.12, 6.5], [4.72, 0.83, 9.43], [10.77, 0.41, 6.67], [3.44, 0.82, 5.63]], "O": [[1.49, 8.94, 1.33], [1.84, 4.65, 0.97], [10.39, 0.96, 2.59], [7.01, 7.81, 4.6], [5.73, 10.02, 9.27], [6.92, 3.18, 5.92], [6.13, 5.07, 4.5], [8.48, 5.94, 6.19], [8.11, 1.68, 4.07], [2.59, 6.36, 6.3], [2.88, 10.86, 9.73], [8.48, 5.5, 0.37], [3.85, 9.67, 5.99], [2.3, 4.09, 8.18], [0.95, 1.59, 8.11], [3.93, 3.29, 1.15], [8.87, 8.58, 0.53], [2.03, 6.17, 9.59], [2.59, 1.46, 2.59], [10.25, 5.97, 3.33], [0.03, 6.48, 0.99], [3.68, 9.89, 2.86], [9.43, 10.36, 5.37], [6.41, 7.64, 0.07], [6.56, 3.65, 10.73], [8.96, 0.52, 8.0], [5.46, 5.61, 1.74], [10.19, 5.21, 9.14], [6.75, 10.01, 6.07], [3.74, 7.7, 0.65], [3.45, 8.11, 8.25], [4.52, 5.47, 9.9], [10.58, 7.34, 5.41], [8.31, 0.47, 10.67], [6.15, 2.96, 2.68], [4.72, 7.42, 3.48], [4.19, 2.86, 9.38], [1.43, 0.33, 5.29], [9.18, 2.87, 9.58], [9.92, 2.2, 6.19], [1.79, 6.39, 3.15], [0.37, 9.52, 7.6], [5.32, 0.72, 0.42], [1.74, 8.64, 4.14], [1.34, 3.7, 3.17], [5.46, 6.68, 7.15], [10.28, 8.78, 2.8], [7.78, 6.58, 2.44], [0.14, 0.12, 10.43], [4.01, 1.26, 7.46], [1.53, 2.4, 10.86], [0.19, 4.51, 5.6], [10.07, 3.86, 1.76], [0.19, 8.09, 10.01], [6.68, 10.24, 2.57], [5.05, 0.89, 4.58], [6.53, 1.9, 8.6], [3.01, 2.92, 5.79], [4.91, 4.25, 7.5], [8.58, 4.3, 3.86], [7.32, 4.65, 8.47], [8.0, 8.49, 8.11]], "Y": [[7.62, 1.14, 6.2], [0.05, 3.6, 7.68], [5.73, 8.81, 7.57], [5.49, 9.42, 4.31], [2.35, 8.7, 10.09], [1.97, 8.51, 6.34], [4.77, 1.17, 2.42], [1.4, 10.55, 2.98], [10.17, 2.76, 4.02], [6.71, 9.89, 0.4], [2.28, 4.75, 4.86], [9.54, 9.55, 9.27], [8.56, 8.31, 6.06], [8.73, 10.51, 3.3], [10.08, 1.87, 0.59]]}}, "density": {"method": "The volume that VASP's r²SCAN+rVV10 gave after the learned potential's quench.", "known_error": "It was 4% from the measured density (root mean square) in 45 oxide glasses and dense films.", "g_per_cm3": 5.23}, "thermal_conductivity": {"method": "Calculated by the harmonic theory of Allen and Feldman, in r²SCAN+rVV10 without spin, by our plane-wave PAW DFT code. That relaxed the cell's atoms again at its volume, to 0.003 eV/Å, and found its force constants by perturbation theory, at 500 eV and Γ. They were interpolated to 4×4×4 wavevectors, with the long-ranged forces of the Born charges. A mode's diffusivity sums its couplings to the others by the heat flux, and we gave that sum's delta function a Gaussian's standard deviation of 1.2 meV, which is four spacings of the lower half of the modes. The modes have Bose–Einstein statistics, and the structure is frozen at every temperature. Anharmonicity, the long free paths of sound waves, any electrons' heat and a film's interfaces are left out.", "known_error": "It usually reads low, and it failed its check on films. For about 55 bulk oxide glasses at room temperature, it gave a median 0.8 of the measured value, and 0.65 to 1.1 for eight in ten. About a quarter of those were measured as diffusivities, which we multiplied by our own heat capacities. For 19 oxide and nitride films the median was 0.8 too, but that range was 0.5 to 1.6, and it predicted the changes between one laboratory's films no better than assuming none. In–Zn and In–Ga–Zn oxides read 0.45 to 0.75, and no oxide of Hf or Zr could be checked. Other temperatures are nearly unchecked, and the cold values can be much lower still, as Si₃N₄'s was at 100 K.", "at_300_k_w_per_m_k": 0.901, "along_x_y_and_z_at_300_k_w_per_m_k": [0.915, 0.887, 0.9], "by_temperature_w_per_m_k": {"100 K": 0.427, "150 K": 0.606, "200 K": 0.738, "250 K": 0.833, "300 K": 0.901, "400 K": 0.986, "500 K": 1.03, "600 K": 1.06}}, "dielectric_response": {"method": "Perturbation theory in r²SCAN+rVV10 by our DFT code, on a shifted 2×2×2 mesh, with the ions' part from the harmonic modes at Γ. One soft mode can dominate that part in a cell.", "known_error": "These weren't themselves checked against measurements. In 356 oxide cells both constants were a median 2% above those of a method in VASP, whose static constant erred by about 25% against measured oxides. That one was 1.6 to 1.8 times too high for five of nine films with much La or Zr, and only 0.4 to 0.6 of the four highest measured constants, those of Nb₂O₅, SrTa₂O₆, LaLuO₃ and a bismuth borate.", "electronic_dielectric_constant": 3.49, "static_dielectric_constant": 13.4, "mean_born_charges_e": {"Al": 2.83, "Hf": 4.65, "O": -2.19, "Y": 3.68}}, "run_times": ["r²SCAN+rVV10 relaxation, perturbation theory with a field and Allen–Feldman sums in our DFT code (101 atoms): 518 s on 16 vCPUs (AMD EPYC)."]}